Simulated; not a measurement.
{"material": "amorphous SiO₂/largely crystalline HfO₂ with an oxide layer of 75% Zr and 25% Al", "family": "dipole layers between amorphous silica and largely crystalline hafnia", "design": {"dopant": "Zr", "codopant": "Al", "share": 25}, "added_cations_1e14_per_cm2": {"Al": 1.81, "Zr": 5.44}, "method": "Learned potentials made this structure. NEP89 quenched the two films, and PET-MAD relaxed them, and then, with every mass set to 25 u, melted the middle of the stack at 5000 K, held it at 3200 K for 4.5 ps, cooled it to 1400 K in 9 ps and then to 100 K, and relaxed it. r²SCAN at 500 eV (PAW, Γ point, dipole correction) then relaxed it for up to 12 steps, towards 0.12 eV/Å. Atoms tagged 0 stayed where the potentials put them, and those tagged 2 moved as one body. The undoped stacks' and crystalline oxides' values were calculated beforehand in the DFT code, with the same PAW files. A threshold shift is the vacuum step of a blank, which is the same stack with a layer of HfO₂, less this stack's.", "check_against_measurements": "This method missed its check: for six elements, differences between mean shifts were 0.32 V off, where 0.25 was allowed and predicting no change gives 0.44. That supports a large change's direction, and not its size. The other quantities are unchecked. Measured with Al alone, in other stacks: +40 mV for each 10¹⁴/cm² (Suarez-Segovia et al., IEEE Electron Device Letters), and +0.12 V for 0.56 nm of its oxide (Zheng et al., IEEE Transactions on Electron Devices, 2022). No measured shift was compared for Zr.", "limits": "There is no silicon channel, gate metal or fixed charge, and the layer was put at the interface by hand. The potentials have no explicit long-range electrostatics. PET-MAD's energies favour large dipoles more than r²SCAN's do, so it probably exaggerates differences between layers. The slab's free faces can set its gap. The melt's height is fixed by an assumed volume for each oxide, which the added thickness mostly repeats.", "note": "This is one small glass. Its step scatters from glass to glass by 0.6 to 1.2 V, depending on the layer, so only the mean of many is a prediction. A state's shares are as the DFT code divides it among the atoms, and another division would give other shares.", "zero_of_the_shifts": "The blank only adds HfO₂ to HfO₂, which should shift nothing, yet its vacuum step lies 0.26 ± 0.05 V from that of the stack with no layer, for an unknown cause. So the zero of these shifts is unsure by about that much, and those from the blank were mostly more negative than the measured ones. This layer's mean shift is negative from the blank and positive from the stack with no layer, so the calculation doesn't show which way it moves a threshold.", "threshold_shift_of_all_cells_V": {"mean": -0.049, "standard_error": 0.066, "cells": 128, "mean_from_the_stack_with_no_layer": 0.216}, "r2SCAN": {"vacuum_step_hafnia_less_silica_eV": -0.458, "slab_gap_eV": 3.053, "highest_filled_state_shares": {"O": 0.95, "Si": 0.01, "Hf": 0.02, "Zr": 0.02, "Al": 0.0}, "lowest_empty_state_shares": {"O": 0.53, "Si": 0.47, "Hf": 0.0, "Zr": 0.0, "Al": 0.0}, "threshold_shift_V": -1.186, "largest_force_left_eV_per_angstrom": 0.201, "dopants": {"Al": {"effective_coordination_number": 4.02, "oxygen_bond_angstrom": 1.783, "share_of_its_oxygens_on_Si": 0.56, "share_of_its_oxygens_on_Hf": 0.33}, "Zr": {"effective_coordination_number": 5.15, "oxygen_bond_angstrom": 2.083, "share_of_its_oxygens_on_Si": 0.21, "share_of_its_oxygens_on_Hf": 0.71}}, "Si_O_Si_bridges": 42, "oxygens_on_one_Si": 11, "O_O_bonds": 0}, "structure_from_the_learned_potentials": {"cell_angstrom": [10.5, 10.5, 29.0], "elements": "O Si Si O O Si Si O O Si O O Si O O O O O Si O O O O O O O O O Si O O Si O O O Si Si O O O Si O O O Si O O Si O O Si Si Si O Si O O O O Si O O Si Si Si O Si Si O O O O O O Hf O Hf Hf O O O O Hf Hf O Hf O O O O O O Hf Hf O O Hf Hf O O Hf O O Hf Hf O O O O Hf Hf O O Hf O O Hf O O O O O Hf O O Hf O Hf O Hf O O O O Hf O O O Hf O O O O Hf O O O O O O O Zr Zr Al O Zr Zr Zr Al O O O Zr O O O O", "tags": "01110100000101101000111101010101000000001111011110100011100101011101100111221122212122111222121122112212222111121121112212121211122222121122112111111111111111111111111", "positions_angstrom": [[0.079, 10.281, 7.793], [9.166, 2.098, 10.969], [7.271, 6.223, 10.358], [1.274, 3.578, 9.931], [1.404, 2.57, 7.589], [7.101, 3.611, 9.137], [5.028, 10.358, 7.157], [2.867, 2.865, 5.479], [10.083, 4.404, 7.813], [9.795, 4.608, 6.201], [2.537, 8.238, 8.562], [8.404, 3.04, 9.889], [1.362, 2.436, 5.968], [9.971, 9.076, 14.467], [4.372, 1.267, 10.716], [9.0, 10.304, 5.634], [6.863, 7.769, 10.176], [5.268, 10.115, 8.736], [1.043, 3.939, 8.389], [8.203, 4.44, 5.85], [8.771, 9.277, 9.607], [4.347, 3.926, 11.909], [1.884, 10.405, 15.543], [0.547, 7.858, 10.6], [4.459, 1.349, 6.854], [2.143, 8.935, 13.216], [0.972, 0.906, 5.577], [4.132, 9.16, 11.066], [0.024, 10.211, 6.156], [0.778, 5.536, 11.436], [4.045, 9.175, 6.624], [5.165, 2.52, 11.374], [6.815, 3.069, 7.633], [0.403, 8.743, 5.634], [2.076, 5.134, 7.994], [9.358, 0.05, 8.845], [3.682, 5.298, 8.216], [0.218, 3.483, 5.441], [10.279, 6.094, 5.752], [7.656, 1.917, 5.514], [4.572, 5.52, 11.299], [7.646, 7.81, 14.612], [0.103, 5.241, 18.324], [1.965, 3.618, 12.675], [0.621, 7.326, 6.374], [4.077, 5.39, 9.755], [5.856, 2.068, 12.737], [4.999, 10.285, 10.367], [6.566, 10.268, 10.88], [2.228, 7.192, 6.164], [8.884, 8.215, 13.663], [4.264, 2.882, 6.325], [7.805, 0.562, 6.379], [8.265, 0.832, 7.924], [2.191, 10.404, 13.9], [5.923, 3.142, 10.107], [7.166, 5.241, 9.063], [6.435, 10.212, 6.375], [4.238, 3.925, 7.582], [10.181, 6.671, 11.532], [4.31, 6.599, 7.463], [9.822, 6.985, 13.046], [3.308, 7.849, 7.173], [0.985, 3.941, 11.499], [1.101, 7.917, 9.146], [9.936, 1.036, 9.989], [7.058, 3.302, 6.062], [7.63, 9.069, 10.795], [3.688, 6.621, 11.985], [5.545, 3.432, 5.446], [0.199, 7.421, 7.959], [10.136, 3.11, 11.819], [4.413, 9.331, 17.843], [5.182, 4.58, 17.231], [4.218, 3.755, 22.033], [0.336, 3.758, 23.508], [5.651, 9.218, 19.286], [3.586, 5.454, 16.2], [5.634, 5.51, 21.55], [3.104, 5.505, 21.745], [2.778, 0.254, 23.556], [7.009, 6.2, 18.899], [6.882, 2.004, 23.134], [1.49, 5.442, 19.61], [8.355, 5.506, 21.746], [6.883, 9.004, 23.134], [6.43, 2.644, 15.533], [1.598, 0.678, 19.48], [4.2, 3.692, 20.001], [8.027, 7.254, 23.558], [5.587, 3.758, 23.506], [5.631, 2.008, 21.548], [5.299, 1.377, 14.505], [1.633, 9.003, 23.135], [2.22, 7.138, 16.308], [9.206, 3.325, 19.957], [1.633, 5.504, 23.136], [4.22, 7.256, 22.035], [9.471, 7.603, 19.684], [8.848, 6.233, 10.746], [1.633, 2.004, 23.134], [0.337, 0.258, 23.507], [3.666, 2.659, 14.776], [9.47, 3.755, 22.034], [9.469, 7.257, 22.034], [0.336, 7.26, 23.51], [0.382, 2.009, 21.55], [8.179, 2.006, 17.786], [0.448, 2.379, 17.249], [6.992, 3.65, 17.074], [5.234, 5.328, 19.195], [3.105, 9.004, 21.746], [7.136, 8.527, 17.548], [10.379, 4.791, 16.339], [8.028, 0.254, 23.556], [6.95, 0.223, 19.01], [7.543, 2.022, 19.741], [10.026, 6.831, 16.297], [2.778, 7.252, 23.558], [3.104, 2.007, 21.745], [6.522, 3.527, 19.11], [8.354, 9.006, 21.746], [3.139, 7.815, 18.067], [2.779, 3.754, 23.559], [1.714, 7.49, 19.642], [9.468, 0.256, 22.032], [4.392, 0.299, 19.985], [3.248, 1.9, 19.423], [3.166, 5.66, 18.444], [4.218, 0.256, 22.033], [5.586, 0.259, 23.506], [0.384, 5.51, 21.551], [8.355, 2.006, 21.744], [5.586, 7.258, 23.509], [8.523, 7.021, 17.97], [0.383, 9.008, 21.55], [3.405, 1.922, 17.472], [1.604, 9.135, 17.793], [6.883, 5.504, 23.135], [5.633, 9.008, 21.551], [4.598, 7.363, 19.768], [8.351, 5.044, 16.846], [8.029, 3.754, 23.558], [0.162, 2.122, 19.215], [3.99, 5.295, 14.339], [4.748, 7.082, 16.674], [8.342, 8.843, 12.22], [1.692, 3.372, 19.656], [9.521, 0.43, 19.896], [4.876, 8.348, 13.888], [1.048, 1.056, 13.551], [2.072, 2.068, 16.107], [7.979, 0.032, 16.984], [3.708, 8.306, 12.576], [9.917, 3.514, 14.829], [0.352, 9.191, 19.35], [9.69, 1.774, 13.922], [0.67, 8.544, 16.036], [3.411, 3.9, 13.544], [8.845, 0.807, 15.391], [8.526, 1.385, 12.247], [6.235, 10.36, 15.673], [5.871, 8.323, 15.499], [3.729, 0.372, 13.72], [9.639, 9.273, 17.477], [1.875, 4.251, 16.066], [6.194, 5.665, 11.435]]}, "structure_after_r2SCAN": {"cell_angstrom": [10.5, 10.5, 29.0], "elements": "O Si Si O O Si Si O O Si O O Si O O O O O Si O O O O O O O O O Si O O Si O O O Si Si O O O Si O O O Si O O Si O O Si Si Si O Si O O O O Si O O Si Si Si O Si Si O O O O O O Hf O Hf Hf O O O O Hf Hf O Hf O O O O O O Hf Hf O O Hf Hf O O Hf O O Hf Hf O O O O Hf Hf O O Hf O O Hf O O O O O Hf O O Hf O Hf O Hf O O O O Hf O O O Hf O O O O Hf O O O O O O O Zr Zr Al O Zr Zr Zr Al O O O Zr O O O O", "tags": "01110100000101101000111101010101000000001111011110100011100101011101100111221122212122111222121122112212222111121121112212121211122222121122112111111111111111111111111", "positions_angstrom": [[0.079, 10.281, 7.793], [9.144, 2.097, 10.941], [7.198, 6.254, 10.303], [1.348, 3.51, 9.896], [1.404, 2.57, 7.589], [7.018, 3.636, 9.124], [5.028, 10.358, 7.157], [2.867, 2.865, 5.479], [10.083, 4.404, 7.813], [9.795, 4.608, 6.201], [2.537, 8.238, 8.562], [8.23, 3.017, 9.979], [1.362, 2.436, 5.968], [10.207, 9.249, 14.042], [4.31, 1.25, 10.656], [9.0, 10.304, 5.634], [6.79, 7.797, 10.097], [5.268, 10.115, 8.736], [1.043, 3.939, 8.389], [8.203, 4.44, 5.85], [8.751, 9.296, 9.612], [4.238, 3.903, 11.785], [2.06, 10.872, 15.16], [0.498, 7.946, 10.576], [4.459, 1.349, 6.854], [2.364, 8.914, 13.449], [0.972, 0.906, 5.577], [4.144, 9.134, 11.074], [0.024, 10.211, 6.156], [0.7, 5.556, 11.12], [4.045, 9.175, 6.624], [5.08, 2.563, 11.218], [6.815, 3.069, 7.633], [0.403, 8.743, 5.634], [2.076, 5.134, 7.994], [9.358, 0.05, 8.845], [3.682, 5.298, 8.216], [0.218, 3.483, 5.441], [10.279, 6.094, 5.752], [7.656, 1.917, 5.514], [4.525, 5.517, 11.309], [7.982, 7.911, 14.716], [0.405, 5.567, 17.833], [1.919, 3.856, 12.631], [0.621, 7.326, 6.374], [4.042, 5.464, 9.748], [6.065, 2.164, 12.406], [4.98, 10.28, 10.364], [6.547, 10.281, 10.881], [2.228, 7.192, 6.164], [9.044, 8.265, 13.558], [4.264, 2.882, 6.325], [7.805, 0.562, 6.379], [8.265, 0.832, 7.924], [2.524, 10.565, 13.582], [5.706, 3.202, 9.897], [7.126, 5.26, 9.016], [6.435, 10.212, 6.375], [4.238, 3.925, 7.582], [10.14, 6.695, 11.402], [4.31, 6.599, 7.463], [9.876, 6.959, 12.94], [3.308, 7.849, 7.173], [0.974, 3.99, 11.403], [1.113, 7.897, 9.146], [9.934, 1.107, 9.912], [7.058, 3.302, 6.062], [7.584, 9.061, 10.763], [3.639, 6.641, 11.977], [5.545, 3.432, 5.446], [0.199, 7.421, 7.959], [10.133, 3.143, 11.714], [4.833, 9.42, 17.268], [5.59, 4.608, 16.771], [4.614, 3.917, 21.552], [0.732, 3.92, 23.026], [6.014, 9.376, 18.841], [4.068, 5.588, 15.799], [6.03, 5.672, 21.069], [3.5, 5.667, 21.264], [3.174, 0.416, 23.075], [7.486, 6.278, 18.361], [7.278, 2.166, 22.652], [1.8, 5.616, 19.145], [8.751, 5.667, 21.264], [7.279, 9.165, 22.653], [6.801, 2.727, 15.114], [1.965, 0.896, 18.776], [4.595, 3.878, 19.518], [8.423, 7.415, 23.076], [5.983, 3.92, 23.024], [6.027, 2.17, 21.067], [5.648, 1.444, 14.181], [2.029, 9.164, 22.654], [2.834, 7.286, 15.779], [9.58, 3.535, 19.509], [2.029, 5.666, 22.655], [4.615, 7.417, 21.554], [9.884, 7.698, 19.272], [8.775, 6.293, 10.672], [2.029, 2.166, 22.652], [0.733, 0.42, 23.026], [3.905, 2.553, 14.383], [9.866, 3.917, 21.552], [9.865, 7.418, 21.553], [0.732, 7.421, 23.028], [0.778, 2.171, 21.069], [8.585, 2.166, 17.414], [0.824, 2.912, 16.877], [7.428, 3.77, 16.609], [5.657, 5.519, 18.654], [3.501, 9.166, 21.264], [7.456, 8.703, 17.368], [10.776, 4.782, 15.855], [8.424, 0.416, 23.075], [7.258, 0.442, 18.654], [7.871, 2.237, 19.328], [10.614, 6.897, 15.68], [3.173, 7.414, 23.077], [3.5, 2.168, 21.263], [6.915, 3.729, 18.648], [8.75, 9.167, 21.264], [3.504, 7.925, 17.645], [3.175, 3.916, 23.078], [2.11, 7.667, 19.196], [9.864, 0.418, 21.551], [4.702, 0.439, 19.494], [3.629, 2.108, 19.006], [3.468, 5.766, 17.971], [4.614, 0.418, 21.552], [5.982, 0.421, 23.025], [0.78, 5.671, 21.07], [8.751, 2.168, 21.262], [5.982, 7.42, 23.028], [9.033, 7.103, 17.505], [0.779, 9.17, 21.068], [3.947, 2.19, 17.088], [1.944, 9.181, 17.213], [7.279, 5.666, 22.654], [6.029, 9.17, 21.07], [4.966, 7.533, 19.32], [8.797, 5.154, 16.277], [8.425, 3.916, 23.077], [0.502, 2.306, 18.78], [4.526, 5.221, 13.989], [5.271, 7.04, 16.629], [8.271, 8.766, 12.179], [2.035, 3.569, 19.23], [9.921, 0.551, 19.39], [5.132, 8.246, 13.861], [1.413, 0.96, 12.808], [2.479, 2.258, 15.875], [8.364, 0.112, 16.746], [3.891, 8.28, 12.624], [10.322, 3.405, 14.474], [0.708, 9.297, 18.825], [10.131, 1.6, 13.662], [1.167, 8.548, 15.4], [3.383, 4.005, 13.517], [9.376, 0.865, 15.269], [8.69, 1.262, 12.231], [6.661, 10.509, 15.38], [6.148, 8.49, 15.47], [4.115, 0.25, 13.403], [9.946, 9.202, 17.079], [2.363, 4.382, 15.328], [6.153, 5.669, 11.39]]}, "run_times": ["melt and quench of 2 cells with the learned potential PET-MAD, 64 runs (167 atoms): 2,811 to 7,148 s each on 4 vCPUs (AMD EPYC, Intel Xeon).", "r²SCAN relaxation, 128 runs (167 atoms): 130 to 963 s each on 16 vCPUs (AMD EPYC, Intel Xeon).", "HSE06 single point, 4 runs (167 atoms): 444 to 1,041 s each on 16 vCPUs (AMD EPYC, Intel Xeon)."]}